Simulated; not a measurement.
{"formula": "WOTe7Cl5", "space_group": "Pcca", "property": "refractive index and optical absorption", "method": {"name": "r²SCAN+rVV10 by independent particles, moved to HSE06's gap, without excitons, local fields, phonons or spin–orbit coupling", "program": "dft", "known_error": "We have no test on magnets, and in our tests on 54 other crystals with direct gaps over 1.2 eV, it missed the refractive index measured below the gap by 3% on average."}, "notes": ["Spin–orbit coupling, which is left out, may change the gap and this spectrum.", "The onsets share the error of HSE06's gap. We have no test on such magnets, and in our tests on 44 magnetic insulators of 3d metals HSE06 missed the measured gap by 0.7 eV on average.", "Coordinates of k are in the reciprocal axes of the conventional cell.", "The remaining notes are on the crystal's structure and ground state.", "r²SCAN+rVV10 can choose the wrong magnetic order, or give one to a crystal that really has none."], "caution": "Some of these results are doubtful; see the notes after them.", "structure": {"cell": {"a": 26.141, "b": 8.204, "c": 7.702}, "sites": [["W", "4d", 0.25, 0, 0.2124], ["O", "4d", 0.25, 0, 0.4863], ["Te", "4b", 0, 0.5, 0], ["Te", "8f", 0.0689, 0.2202, 0.0431], ["Te", "8f", 0.088, 0.2838, 0.4099], ["Te", "8f", 0.1406, 0.4254, 0.889], ["Cl", "4c", 0, 0.9733, 0.25], ["Cl", "8f", 0.1619, 0.0501, 0.7469], ["Cl", "8f", 0.2346, 0.2809, 0.2481]], "relaxed_in": "r²SCAN+rVV10", "starting_structure": "a calculated one from the Materials Project"}, "values": {"refractive_index_at_long_wavelengths": 3.03, "electronic_permittivity": 9.18, "refractive_index_at_589_nm": 3.51, "refractive_index_at_589_nm_by_polarisation": {"along a": 3.45, "along b": 3.27, "along c": 3.8}, "birefringence_at_long_wavelengths": 0.236, "birefringence_at_589_nm": 0.528, "abbe_number": null, "onset_of_direct_absorption_at_1_per_μm_eV": 1.6, "onset_above_band_gap_eV": 0.21, "onset_of_direct_absorption_at_10_per_μm_eV": 1.8, "direct_absorption_at_589_nm_per_μm": 8.7, "efficiency_of_an_ideal_solar_cell_0.5_μm_thick_by_direct_absorption_percent": 26.2}, "ground_state": {"method": "r²SCAN+rVV10", "program": "dft", "energy_above_hull_meV_per_atom": 8, "magnetic_order": "antiferromagnetic"}, "notes_on_the_results": {"notes": ["Every transition is moved up by 0.75 eV, which makes the least direct gap 1.39 eV, as in HSE06. That is also its band gap.", "The transition across r²SCAN+rVV10's least direct gap, at the zone-boundary point k = (0.5, 0.5, 0), is forbidden or nearly so: its Kane energy 2|p|²/m is under 0.01 eV. The first transition at that point whose mean Kane energy is 1 eV or more lies 0.77 eV higher.", "Some polarisation reaches 1 per μm at 1.59 eV, and at 1.71 eV all of them do, a spread of 0.12 eV. By axis, it is first reached at 1.59 eV along a, 1.62 eV along b and 1.71 eV along c.", "Up to 8 eV, the mean ε₂, smoothed by 0.1 eV, has peaks of 11 at 3.1 eV and 13 at 4.2 eV.", "Light of 589 nm lies above the direct gap, so the index there is the real part of a complex one, which we haven't tested and which can change fast with the wavelength. The mean index rises by 0.4664 from 656 to 486 nm, for an Abbe number of 5.4, which doesn't count, since the crystal absorbs at or near those wavelengths.", "Sunlight (AM1.5G) offers 33.3 mA/cm² above the band gap of 1.39 eV, of which a film 500 nm thick on a mirror, with no reflection at its front, absorbs 26.2. With only the radiative loss of a perfect absorber with that gap, a film's efficiency would be 26.2%. That is as uncertain as the absorption near the edge.", "The shift exceeds the gap that it corrects, so the strength of the absorption near the edge is uncertain. Where that absorption is strong, the index is uncertain too, even at long wavelengths. In a magnet one shift for all transitions is crude, and those within an ion's own shell, which colour many such crystals, are missing. Local fields would lower the index and the absorption most for light polarised perpendicular to its chains. If p, d or f levels of W and Te form a band edge, spin–orbit coupling mixes them, which can brighten a weak or forbidden transition, though not one that parity forbids, and can shrink the spread between polarisations.", "The remaining notes are on the crystal's structure and ground state.", "Where a spin is spread over several atoms, as here, the gap in r²SCAN+rVV10 was typically about half of HSE06's in our tests."]}, "run_times": {"this_property": ["HSE06 single point with band energies (56 atoms, 4 k-points, bands at 3 k-points, spin-polarised): 3.0 min on 32 vCPUs (AMD EPYC).", "r²SCAN+rVV10 single point with independent-particle optics (56 atoms, 32 k-points, 16-point k-mesh for the optics, 642 bands, k·p interpolation between the k-points, spin-polarised): 7.0 min on 16 vCPUs (Intel Xeon).", "r²SCAN+rVV10 single point with independent-particle optics (56 atoms, 32 k-points, 1 k-point for the optics, 107 empty bands, spin-polarised): 6.9 min on 16 vCPUs (AMD EPYC).", "Together these used 5.3 vCPU-hours."]}}